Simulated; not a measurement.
{"formula": "SbS", "space_group": "P-3m1", "property": "orbital make-up of the electronic states", "method": {"name": "r²SCAN+rVV10, with Löwdin's projections of the states", "program": "our DFT code", "known_error": "In our tests on 61 crystals, our DFT code and VASP agreed within 0.05 eV on a centre and 1 point on a share nine times in ten, but another choice of orbitals often changes a share by 10 to 60% of itself, and typically moves a centre by 0.1 eV, or by 0.3 for an early metal's d and 0.7 for a metal's p."}, "notes": ["Our DFT code projects the states on free atoms' orbitals, made orthogonal by Löwdin's method, and our own script averages over energy, so counts and shares are approximate.", "A shell's centre is the mean energy of the middle 80% of its filled states, over all its element's atoms, and its marks are the means around their 10% and 90% points. Its count includes its share of the bonds, so a formally empty shell has one too.", "Energies are from the Fermi level, and states are counted down to −17 eV. A shell may have gaps between its marks, so its centre is a mean and needn't be a level. Weight in a distant band can pull a mark far out, and the centre too.", "Densities of states are of both spins, and are converged to about 5%, except beside narrow peaks and in dips. Those at the Fermi level are averaged over about 0.1 eV, so beside a steep edge they take in its tail.", "The rest of the states lies in shells that aren't named, such as most elements' outer s, or in no orbital, as between the atoms.", "These states are calculated without spin–orbit coupling, which would split Sb 5p."], "caution": "The crystal's structure or ground state is in some doubt; see the notes after the results.", "values": {"filled_shells": {"Sb 5s": {"electrons_per_atom": 1.9, "centre_eV": -8.85, "lower_mark_eV": -13.0, "upper_mark_eV": -1.9}, "Sb 5p": {"electrons_per_atom": 2.6, "centre_eV": null, "lower_mark_eV": null, "upper_mark_eV": -1.2}, "S 3p": {"electrons_per_atom": 4.6, "centre_eV": -3.79, "lower_mark_eV": -7.1, "upper_mark_eV": -1.5}}, "states_at_the_fermi_level_per_eV_per_atom": 0.044, "mean_states_per_eV_per_atom_in_ranges_from_the_fermi_level": {"−1.5 to 0 eV": 0.34, "−0.3 to 0 eV": 0.094, "0 to 0.3 eV": 0.033, "0 to 1.5 eV": 0.36}, "shares_at_the_fermi_level_percent": {"Sb 5p": 80, "S 3p": 7, "Sb 5s": 3, "the rest": 10}, "states_at_the_fermi_level_per_eV_per_atom_of_its_element": {"Sb 5s": 0.002, "Sb 5p": 0.07, "S 3p": 0.006}}, "structure": {"cell": {"a": 3.955, "c": 22.839}, "sites": [["Sb", "2c", 0, 0, 0.1216], ["Sb", "2d", "1/3", "2/3", 0.2769], ["Sb", "2d", "1/3", "2/3", 0.5365], ["S", "2c", 0, 0, 0.3389], ["S", "2d", "1/3", "2/3", 0.0609], ["S", "2d", "1/3", "2/3", 0.8001]], "relaxed_in": "r²SCAN+rVV10", "starting_structure": "a calculated one from the Alexandria database"}, "ground_state": {"method": "r²SCAN+rVV10", "program": "our DFT code", "energy_above_hull_meV_per_atom": 79, "magnetic_order": "none"}, "notes_on_the_results": {"notes": ["Part of Sb 5p lies far down, among the s bands, which pull its lower mark down to −11.1 eV, and can pull its centre too, which comes out at −4.33 eV, so neither is given as a value.", "Within 1.5 eV of the Fermi level the density of states, per eV and atom and averaged over about 0.1 eV, is highest (0.91) at the upper end of that range. Within 1.5 eV of the Fermi level it is lowest (0.025) at +0.15 eV.", "The remaining notes are on the crystal's structure and ground state.", "Another structure of this formula, one built by analogy with a form of AsS, in space group C2/c, made of separate Sb₄S₄ molecules, lies 52 meV per atom below the crystal.", "The ground state's bands, in r²SCAN+rVV10, touch or overlap only slightly, and that functional can close a real gap."]}, "run_times": {"this_property": ["Our DFT code, r²SCAN+rVV10 single point with density of states (12 atoms, 300 k-points, 1,083-point k-mesh for the density of states): 22 s on 16 vCPUs (AMD EPYC)."]}}